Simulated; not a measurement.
{"material": "NiAs", "space_group": "P6_3/mmc (194)", "method": "Plane-wave PAW DFT in our DFT code, on a perfect, fully ordered crystal, which may really be disordered, or stable only at another pressure or temperature. The main method, r²SCAN, relaxed it at 0 K within its space group, and searched its primitive cell for a lower electronic or magnetic state. Its Fermi surface is in r²SCAN, PBEsol, LAK (the meta-GGA of Lebeda, Aschebrock and Kümmel), HSE06 and r²SCAN with spin–orbit coupling, all from that structure and any moments, with no further search. Spin–orbit coupling is left out unless it's named. The interpolated bands were cut into sheets at a row of energies, for a thermal mean at 295 K, and Chambers's formula was summed over the electrons' semiclassical orbits on them, without magnetic breakdown. Except in any section on phonons, the scattering isn't calculated. Every state is assumed to have either the same mean free path λ or the same relaxation time, whose size then cancels from the weak-field Hall coefficient. In r²SCAN with spin–orbit coupling the sheets are the program's coarser ones, since the run with the usual ones failed. The Hall tensors for assumed scattering in r²SCAN with spin–orbit coupling, at 295 K, and any bands' parts of them, come instead from further runs, in which our own code summed the weak-field limit of Chambers's formula over the sheets' triangles, with no orbits. Those sheets were cut at the usual accuracy, though in r²SCAN with spin–orbit coupling without the program's optional refinement.", "definitions": "The Hall tensor R is that of E = (R B) × J, and is negative for electrons. Its mean is a third of its trace. The Hall density is 1/|eR|, from that mean, and counts the carriers only for a single round pocket. ρλ is the resistivity times an equal path, and its mean is that of the mean conductivity. The Hall mobility is the size of the mean R over the mean resistivity, so in an anisotropic metal it mixes directions. It's left out where the anisotropy is extreme, or puts it above the mobility for every choice of axes. The ballistic conductance is per area of the named plane. x lies along a, y in the plane of a and b, and z at right angles to both.", "tests": "Our tests, as shares of a Hall tensor's largest component (or of 0.5e-10 m³/C, if that is more), for assumed scattering: in the main method, finer meshes and sheets moved about 4,000 metals' tensors at 0 K by a median 0.3%, about one in 100 by over 10%, and the worst by 56%. Our own sum over the triangles stands in for the orbits where the usual sheets failed, where ρλ differs over tenfold between directions, or where the tensors at 0 and 295 K lie very far apart. In PBEsol, VASP with BoltzTraP2 repeated 131 cells of up to 8 atoms within a median 2.5% for equal paths and 5% for equal times, though a tenth were over about 20% off, and the worst 73%. The finer settings moved the mean transverse magnetoresistance at 100 T nm by a median 0.3% of itself and up to 20%, where it's over 0.001%. HSE06's k-mesh is twice as coarse as the others', and neither it nor the phonons' meshes were tested.", "lab_check": "Our Hall coefficients missed their lab check, which was fixed beforehand for equal paths. In 15 nonmagnetic compounds at room temperature, two of them silicides and none an aluminide, the main method's differed from the measured ones by a median 59%, with one sign wrong, and 5 of 14 elements' signs were wrong too. For equal times the compounds' differed by 57%, with no sign wrong. With the phonons' own scattering they differed by 39%, with no sign wrong, in the 14 that gave a value. Most of the measurements are of films or were read off figures, and three doubtful ones were left out. Other studies of three of our worst misses, which we looked for only afterwards, differ from those used by up to tenfold and lie nearer to ours, so these figures may overstate our errors up to twofold.", "series": ["The As–Ni system: Hall coefficients", "Crystals in P6_3/mmc with 2 Ni and 2 X in the primitive cell: Hall coefficients"], "doubts": ["Some of these results are doubtful; see the notes after them."], "with_the_phonons'_scattering": {"method": "The linearised Boltzmann equation was solved at 295 K, at each functional's own 0 K lattice and without spin–orbit coupling, with harmonic phonons and their couplings from density-functional perturbation theory. It leaves out thermal expansion, anharmonicity, defects and all other scattering. The mean free path is ρλ over the resistivity, averaged over three axes.", "by_method": {"r²SCAN": {"Hall_coefficient_1e-10_m3_C": {"field along a": -0.238, "field along c": -1.43, "mean": -0.634}, "resistivity_uohm_cm": {"along a": 14.6, "along c": 14.9, "mean": 14.7}, "mean_free_path_nm": 5.8, "Hall_mobility_cm2_V_s": 4.3, "cell_lengths_A": [3.603, 3.603, 5.011]}}, "no_result": {"PBEsol": "Its harmonic phonons have imaginary modes, of up to 2.6i meV, beside which the scattering has no converged value.", "RPBE": "Its harmonic phonons have imaginary modes, of up to 1.5i meV, beside which the scattering has no converged value."}, "the_resistivity's_lab_check": "This method missed its lab check. At room temperature the main method differed from the measured phonon-limited resistivities of 10 compounds by a factor of 1.6 on average (7 too low). Studies of one compound can differ by 70%. It differed from 16 less certain values, most of which include defects' resistance, by a factor of 1.9 on average (15 too low)."}, "Hall_coefficient_at_295_K_for_assumed_scattering_1e-10_m3_C": {"r²SCAN": {"equal_mean_free_paths": {"field along a": 0.136, "field along c": -1.38, "mean": -0.371}, "equal_relaxation_times": {"field along a": 0.582, "field along c": -0.55, "mean": 0.204}}, "PBEsol": {"equal_mean_free_paths": {"field along a": -0.02, "field along c": -1.34, "mean": -0.459}, "equal_relaxation_times": {"field along a": 0.323, "field along c": -0.587, "mean": 0.02}}, "LAK": {"equal_mean_free_paths": {"field along a": 0.358, "field along c": -1.29, "mean": -0.19}, "equal_relaxation_times": {"field along a": 0.873, "field along c": -0.451, "mean": 0.432}}, "HSE06": {"equal_mean_free_paths": {"field along a": 0.366, "field along c": -1.13, "mean": -0.134}, "equal_relaxation_times": {"field along a": 0.87, "field along c": -0.283, "mean": 0.486}}, "r²SCAN with spin–orbit coupling": {"equal_mean_free_paths": {"field along a": 0.169, "field along c": -1.4, "mean": -0.353}, "equal_relaxation_times": {"field along a": 0.627, "field along c": -0.623, "mean": 0.21}}}, "its_mean_for_equal_paths": {"sign": "All 5 methods with a value have it negative, though they share that assumption.", "range_across_methods_1e-10_m3_C": 0.325, "as_percent_of_their_mean_size": 110.0, "equal_times_give_the_opposite_sign_in": ["r²SCAN", "LAK", "HSE06", "r²SCAN with spin–orbit coupling"]}, "from_that_mean": {"PBEsol": {"sign": "as of electrons", "Hall_density_1e22_per_cm3": 13.6, "Hall_density_per_atom": 1.91, "Hall_mobility_for_each_nm_of_path_cm2_V_s": 0.567}}, "by_band_in_r²SCAN_for_equal_paths": {"about": "The bands near the Fermi level, upwards in energy, but for those with next to no part. Two that a screw axis sticks together on a face of the zone count as one.", "bands": [{"percent_of_the_conductivity": 17.5, "part_of_the_mean_Hall_coefficient_1e-10_m3_C": 0.637}, {"percent_of_the_conductivity": 82.5, "part_of_the_mean_Hall_coefficient_1e-10_m3_C": -1.01}]}, "magnetoresistance": {"about": "The rise of the resistivity in a field, in % and to no finer than 0.001, for equal paths. It depends only on the field times the path. A mean is over fields and currents along x, y and z. These values have no lab check.", "transverse_mean": {"r²SCAN": {"100 T nm": 0.81, "1000 T nm": 25.0}, "PBEsol": {"100 T nm": 0.9, "1000 T nm": 25.0}, "LAK": {"100 T nm": 0.75, "1000 T nm": 24.0}, "HSE06": {"100 T nm": 0.74, "1000 T nm": 24.0}, "r²SCAN with spin–orbit coupling": {"100 T nm": 1.1, "1000 T nm": 32.0}}, "longitudinal_mean": {"r²SCAN": {"100 T nm": 0.49, "1000 T nm": 10.0}, "PBEsol": {"100 T nm": 0.5, "1000 T nm": 11.0}, "LAK": {"100 T nm": 0.47, "1000 T nm": 9.6}, "HSE06": {"100 T nm": 0.43, "1000 T nm": 9.2}, "r²SCAN with spin–orbit coupling": {"100 T nm": 0.46, "1000 T nm": 9.3}}, "in_r²SCAN_at_100_T_nm": {"field along x": {"current along x": 0.46, "current along y": 0.71, "current along z": 0.87}, "field along y": {"current along x": 0.71, "current along y": 0.45, "current along z": 0.87}, "field along z": {"current along x": 0.85, "current along y": 0.85, "current along z": 0.56}}}, "Fermi_surface": {"r²SCAN": {"rho_lambda_1e-16_ohm_m2": {"along a": 8.89, "along c": 7.81, "mean": 8.5}, "mean_speed_1e5_m_s": 7.64, "ballistic_conductance_1e15_S_m2": {"(0001)": 0.994, "(10-10)": 0.856, "(11-20)": 0.882, "(10-11)": 0.876}}, "PBEsol": {"rho_lambda_1e-16_ohm_m2": {"along a": 8.31, "along c": 7.72, "mean": 8.11}, "mean_speed_1e5_m_s": 7.02, "ballistic_conductance_1e15_S_m2": {"(0001)": 1.01, "(10-10)": 0.907, "(11-20)": 0.932, "(10-11)": 0.922}}, "LAK": {"rho_lambda_1e-16_ohm_m2": {"along a": 9.43, "along c": 8.02, "mean": 8.91}, "mean_speed_1e5_m_s": 7.92, "ballistic_conductance_1e15_S_m2": {"(0001)": 0.966, "(10-10)": 0.811, "(11-20)": 0.838, "(10-11)": 0.834}}, "HSE06": {"rho_lambda_1e-16_ohm_m2": {"along a": 9.39, "along c": 8.6, "mean": 9.11}, "mean_speed_1e5_m_s": 10.1, "ballistic_conductance_1e15_S_m2": {"(0001)": 0.921, "(10-10)": 0.799, "(11-20)": 0.832, "(10-11)": 0.82}}, "r²SCAN with spin–orbit coupling": {"rho_lambda_1e-16_ohm_m2": {"along a": 8.91, "along c": 7.89, "mean": 8.54}, "mean_speed_1e5_m_s": 7.54, "ballistic_conductance_1e15_S_m2": {"(0001)": 0.984, "(10-10)": 0.852, "(11-20)": 0.878, "(10-11)": 0.872}}}, "at_0_K": {"Hall_coefficient_1e-10_m3_C": {"r²SCAN": {"equal_mean_free_paths": {"field along a": 0.165, "field along c": -1.35, "mean": -0.339}, "equal_relaxation_times": {"field along a": 0.587, "field along c": -0.55, "mean": 0.208}}}, "largest_change_of_a_component_with_finer_meshes_and_sheets_in_r²SCAN": {"equal_mean_free_paths": {"1e-10_m3_C": 0.001, "percent_of_the_largest_component": 0.1}, "equal_relaxation_times": {"1e-10_m3_C": 0.0, "percent_of_the_largest_component": 0.1}}}, "copper_calculated_likewise": {"Hall_coefficient_at_295_K_1e-10_m3_C": {"with_the_phonons'_scattering": {"r²SCAN": -0.399, "PBEsol": -0.389, "RPBE": -0.477}, "equal_mean_free_paths": {"r²SCAN": -0.357, "PBEsol": -0.358, "LAK": -0.35, "HSE06": -0.375}, "equal_relaxation_times": {"r²SCAN": -0.452, "PBEsol": -0.453, "LAK": -0.444, "HSE06": -0.472}}, "transverse_magnetoresistance_at_100_T_nm_percent": {"r²SCAN": 0.027, "PBEsol": 0.027, "LAK": 0.027, "HSE06": 0.028}}, "structure_in_r²SCAN": {"conventional_cell": {"lengths_A": [3.6034, 3.6034, 5.0113], "angles_deg": [90.0, 90.0, 120.0]}, "primitive_vectors_A": [[3.6034, 0.0, 0.0], [-1.8017, 3.1206, 0.0], [0.0, 0.0, 5.0113]], "fractional_sites": [["Ni", 0.0, 0.0, 0.0], ["Ni", 0.0, 0.0, 0.5], ["As", 0.3333, 0.6667, 0.25], ["As", 0.6667, 0.3333, 0.75]]}, "notes_on_the_results": {"doubts": ["In HSE06 the program warned of a possible lower state, with a gap or unpaired spins, though true metals can get that warning too. None was searched for.", "Its lattice has imaginary harmonic phonons at 295 K in PBEsol and RPBE, of up to 2.6i meV. Whether the real crystal keeps this structure wasn't calculated.", "The mean Hall coefficient's sign depends on the scattering: r²SCAN's for equal paths is the opposite of that for equal times, and so may be wrong.", "In r²SCAN its bands' parts of the mean Hall coefficient for equal paths nearly cancel, so unequal scattering could change even its sign."]}, "run_times": ["r²SCAN relaxation of the crystal, with a search for lower electronic states, in our DFT code (4 atoms): 47 s on 32 vCPUs (Intel Xeon).", "r²SCAN Fermi sheets at 295 K, with their orbits in a magnetic field, in our DFT code (4 atoms): 373 s on 16 vCPUs (Intel Xeon).", "r²SCAN Fermi sheets at 0 K, with their orbits in a magnetic field, in our DFT code, 2 runs (4 atoms): 23 to 83 s each on 16 vCPUs (Intel Xeon).", "PBEsol Fermi sheets at 295 K, with their orbits in a magnetic field, in our DFT code (4 atoms): 238 s on 16 vCPUs (Intel Xeon).", "LAK Fermi sheets at 295 K, with their orbits in a magnetic field, in our DFT code (4 atoms): 97 s on 16 vCPUs (AMD EPYC).", "HSE06 Fermi sheets at 295 K, with their orbits in a magnetic field, in our DFT code (4 atoms): 270 s on 16 vCPUs (Intel Xeon).", "r²SCAN with spin–orbit coupling Fermi sheets at 295 K, with their orbits in a magnetic field, in our DFT code, in which at least one calculation stopped for want of memory: 132 s on 16 vCPUs (Intel Xeon).", "r²SCAN with spin–orbit coupling Fermi sheets at 295 K, with their orbits in a magnetic field, in our DFT code (4 atoms): 36 s on 16 vCPUs (AMD EPYC).", "r²SCAN phonons and their Hall coefficient, in our DFT code (4 atoms): 631 s on 32 vCPUs (AMD EPYC).", "PBEsol relaxation of the crystal, with a search for lower electronic states, in our DFT code (4 atoms): 24 s on 32 vCPUs (AMD EPYC).", "PBEsol phonons and their Hall coefficient, in our DFT code (4 atoms): 554 s on 32 vCPUs (Intel Xeon).", "RPBE relaxation of the crystal, with a search for lower electronic states, in our DFT code (4 atoms): 30 s on 32 vCPUs (Intel Xeon).", "RPBE phonons and their Hall coefficient, in our DFT code (4 atoms): 524 s on 32 vCPUs (AMD EPYC).", "r²SCAN with spin–orbit coupling Fermi sheets at 295 K, for the sum over their triangles, in our DFT code (4 atoms): 44 s on 16 vCPUs (AMD EPYC)."]}